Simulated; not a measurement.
{"formula": "BaSrAu", "space_group": "C2/m", "property": "one free layer's structure and bands, and the energy to peel it off the crystal", "method": {"name": "r²SCAN+rVV10", "program": "dft", "known_error": "In our tests its exfoliation energies lay within the wide scatter of measurements for three crystals and 35% under the one measurement for a fourth, and of gapless layers only graphene has been compared, whose work function it put 0.3 eV too low."}, "notes": ["The layer's values leave out spin–orbit coupling.", "The layer was relaxed with about 14 Å of vacuum between its images, keeping its symmetry, and wasn't tested for distortions or unstable vibrations. Its cell is converged to about 0.3% by its stress, with any steps made between relaxations in fixed cells.", "The space group and the ground state are the bulk crystal's, as are the sizes of the errors in the later notes, though their warnings about the method hold for the layer too."], "caution": "Some of these results are doubtful; see the notes after them.", "values": {"exfoliation_energy_meV_per_Å2": 53.4, "exfoliation_energy_meV_per_atom": 276, "layer_band_gap_eV": 0.0, "layer_states_at_fermi_level_per_eV_per_atom": 1.12, "layer_work_function_eV": 3.12, "layer_magnetic_order": "none", "layer_thickness_between_outermost_nuclei_Å": 3.76, "layer_strain_when_freed_percent": {"least": -0.8, "greatest": -0.7}, "layer_spacing_in_the_crystal_Å": 7.3, "shortest_contact_between_layers_Å": 4.58}, "structure": {"free_layer": {"layer_group_in_its_standard_setting": "pmmm", "cell": {"a": 3.905, "b": 7.821, "gamma": 90.0}, "columns": ["element", "x", "y", "height_Å"], "atoms": [["Ba", 0.0, 0.0, -1.879], ["Ba", 0.0, 0.0, 1.879], ["Sr", 0.0, 0.5, -1.792], ["Sr", 0.0, 0.5, 1.792], ["Au", 0.5, 0.2549, 0.0], ["Au", 0.5, 0.7451, 0.0]], "relaxed_in": "r²SCAN+rVV10"}, "bulk_crystal": {"cell": {"a": 15.121, "b": 3.937, "c": 7.878, "beta": 105.12}, "sites": [["Ba", "4i", 0.1258, 0, 0.0649], ["Sr", "4i", 0.1251, 0, 0.5605], ["Au", "4i", 0.4985, 0, 0.2625]], "relaxed_in": "r²SCAN+rVV10", "starting_structure": "a calculated one from the Alexandria database"}}, "ground_state": {"method": "r²SCAN+rVV10", "program": "dft", "energy_above_hull_meV_per_atom": 26, "magnetic_order": "none"}, "notes_on_the_results": {"notes": ["Those differ slightly, which adds to the error of any difference between the runs, and can by itself fail a check.", "The shortest contact between the crystal's layers is Sr–Sr, which may be partly a chemical bond, unlike those in the van der Waals crystals of our tests.", "The remaining notes are on the crystal's structure and ground state.", "Another structure of this formula, one built by analogy with a form of SrCaAu, in space group Pbca, lies 14 meV per atom below the crystal."]}, "run_times": {"this_property": ["r²SCAN+rVV10 single point, 5 runs (6 atoms, 882 k-points): 25 to 50 s each on 16 vCPUs (Intel Xeon), summing to 2.9 min.", "r²SCAN+rVV10 single point, 2 runs (6 atoms, 98 k-points, cell with vacuum): 53 s to 2.0 min each on 4 vCPUs (Intel Xeon).", "r²SCAN+rVV10 single point, 2 runs (6 atoms, 98 k-points, spin-polarised, cell with vacuum): 5.6 to 5.7 min each on 16 vCPUs (Intel Xeon).", "r²SCAN+rVV10 relaxation in a fixed cell, 4 runs (6 atoms, 98 k-points, cell with vacuum): from 37 s (3 steps) to 86 s (4 steps) on 16 vCPUs (Intel Xeon), summing to 3.7 min.", "r²SCAN+rVV10 single point with band energies (6 atoms, 98 k-points, bands at 114 k-points, cell with vacuum): 30 s on 16 vCPUs (Intel Xeon).", "Together these used 5.1 vCPU-hours."]}}